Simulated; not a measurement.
{"formula": "MoNi2Pd", "space_group": "Pmmm", "property": "relaxed structure and formation energy", "method": {"name": "r²SCAN", "program": "dft", "known_error": "On alloys and other crystals with few anions or none in our tests, it missed measured formation enthalpies by 0.05 eV per atom and volumes by 1.5% on average. Its competing phases and elements may have used any of our builds. Put on one zero, their energies agreed within 0.13 meV per atom in nine of ten, but about one magnetic run in fifty ended in another state."}, "notes": ["A learned potential took the relaxation's first steps, and DFT finished it. No distortion of lower symmetry was looked for, except any that an order of spins or orbitals brings, so the crystal may be unstable against one.", "The hull is built from a list of measured and predicted phases of these elements, in the same method. Most of those were relaxed by a learned potential and then loosely by DFT, which in a few left the potential's cell as it was.", "In our tests the cohesive energies of 22 transition metals missed by 0.4 eV per atom on average, and a compound carries its elements' errors in proportion.", "The states at the Fermi level are averaged over about 0.1 eV.", "The formation energy is relative to bcc Mo, ferromagnetic fcc Ni and fcc Pd (ferromagnetic in r²SCAN, unlike the real metal; the moments lower that metal by about 10 meV per Pd atom).", "Our list of phases has no other structure of this formula, so none was compared."], "structure": {"cell": {"a": 2.669, "b": 3.61, "c": 5.307}, "sites": [["Mo", "1a", 0, 0, 0], ["Ni", "2t", 0.5, 0.5, 0.2404], ["Pd", "1c", 0, 0, 0.5]], "relaxed_in": "r²SCAN", "before_relaxation": {"source": "a calculated one from the Alexandria database", "space_group": "Pmmm", "cell": {"a": 2.692, "b": 3.666, "c": 5.356}, "sites": [["Mo", "1a", 0, 0, 0], ["Ni", "2t", 0.5, 0.5, 0.2398], ["Pd", "1c", 0, 0, 0.5]]}}, "values": {"formation_energy_eV_per_atom": 0.025, "energy_above_hull_meV_per_atom": 89, "cohesive_energy_eV_per_atom": 4.73, "band_gap_eV": 0.0, "states_at_fermi_level_per_eV_per_atom": 0.84, "unenhanced_sommerfeld_coefficient_mJ_per_K2_per_mol_of_atoms": 1.98, "density_g_per_cm3": 10.39, "volume_Å3_per_atom": 12.78, "magnetic_order": "none", "dimensions_of_bonding": 3, "is_polar": false, "nearest_neighbours_Å": {"Ni–Ni": 2.55, "Mo–Ni": 2.58, "Ni–Pd": 2.63}, "neighbours": {"Mo": "8 Ni at 2.58 Å, 2 Pd at 2.65 Å and 2 Mo at 2.67 Å [cuboctahedron]", "Ni": "4 Ni (1 at 2.55, 2 at 2.67 and 1 at 2.76 Å), 4 Mo at 2.58 Å and 4 Pd at 2.63 Å [cuboctahedron]", "Pd": "8 Ni at 2.63 Å, 2 Mo at 2.65 Å and 2 Pd at 2.67 Å [cuboctahedron]"}, "lowest_mixture_of_other_formulas": [{"formula": "MoNi3", "space_group": "Pmmn", "share_of_atoms": 0.667, "formation_energy_eV_per_atom": -0.054, "structure_is_from": "the Materials Project"}, {"formula": "MoPd2", "space_group": "Immm", "share_of_atoms": 0.208, "formation_energy_eV_per_atom": -0.079, "structure_is_from": "the Materials Project"}, {"formula": "MoPd8", "space_group": "I4/mmm", "share_of_atoms": 0.125, "formation_energy_eV_per_atom": -0.092, "structure_is_from": "Alexandria"}], "energy_above_that_mixture_meV_per_atom": 89}, "notes_on_the_results": {"notes": ["No lower state came from starting with parallel or opposed spins."]}, "run_times": {"relaxation_and_ground_state": ["The learned potential PET-OMat, first guess at the structure, which DFT may not use (4 atoms): 11 s on 4 vCPUs (AMD EPYC).", "r²SCAN single point, 18 runs: from 5 s (4 atoms, 600 k-points, light settings) to 32 s (8 atoms, 300 k-points, spin-polarised, light settings) on 4 vCPUs, summing to 3.8 min.", "r²SCAN relaxation (4 atoms, 700 k-points, 6 steps): 10 s on 4 vCPUs (AMD EPYC).", "r²SCAN relaxation (4 atoms, 3,978 k-points, 4 steps): 11 s on 16 vCPUs (Intel Xeon).", "r²SCAN single point with band energies (4 atoms, 864 k-points, bands at 640 k-points): 10 s on 4 vCPUs (Intel Xeon).", "Together these used 20 vCPU-minutes."]}}